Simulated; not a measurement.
{"formula": "SrRh2Ga3", "space_group": "Cmcm", "property": "electric field gradients and quadrupole couplings", "method": {"name": "r²SCAN", "program": "dft", "known_error": "In our tests on 74 crystals, 83 quadrupole couplings of various elements lay typically 10% from the measured ones, and within 25% four times in five, though small ones can be far off."}, "notes": ["The gradients are for atoms at rest. Vzz is the tensor's principal value of largest size. A coupling is the size of eQVzz/h, for the isotope's tabulated quadrupole moment Q (Stone, IAEA, INDC(NDS)-0833, 2021). A site's number counts its element's sites in the structure's order."], "caution": "Some of these results are doubtful; see the notes after them.", "structure": {"cell": {"a": 10.182, "b": 7.77, "c": 5.659}, "sites": [["Sr", "4c", 0, 0.1597, 0.25], ["Rh", "8e", 0.3006, 0, 0], ["Ga", "4c", 0, 0.5653, 0.25], ["Ga", "8g", 0.1917, 0.7816, 0.25]], "relaxed_in": "r²SCAN", "starting_structure": "a calculated one from the Open Quantum Materials Database"}, "values": {"sites": {"Sr": {"Vzz_1e21_V_per_m2": -4.73, "asymmetry": 0.9, "isotope": "87Sr", "quadrupole_coupling_size_MHz": 34.9, "highest_NQR_line_MHz": 5.42}, "Rh": {"Vzz_1e21_V_per_m2": -6.97, "asymmetry": 0.29}, "Ga1": {"Vzz_1e21_V_per_m2": -8.73, "asymmetry": 0.51, "Vzz_axis": "along a", "isotope": "69Ga", "quadrupole_coupling_size_MHz": 36.1, "highest_NQR_line_MHz": 18.8}, "Ga2": {"Vzz_1e21_V_per_m2": -8.61, "asymmetry": 0.78, "Vzz_axis": "at 37° to its shortest bond (to Rh)", "isotope": "69Ga", "quadrupole_coupling_size_MHz": 35.6, "highest_NQR_line_MHz": 19.5}}}, "ground_state": {"method": "r²SCAN", "program": "dft", "energy_above_hull_meV_per_atom": 0, "magnetic_order": "none"}, "notes_on_the_results": {"notes": ["By Löwdin's projections, Ga1's p orbital along the axis of Vzz holds 0.79 electrons, and the two across it 0.70 each on average; Ga2's p orbital along the axis of Vzz holds 0.79 electrons, and the two across it 0.69 each on average. These counts move charge from anions to cations, so they compare only between sites with like neighbours, and to about 0.03 electron. In our tests an imbalance of under 0.2 electron followed the gradient poorly.", "At Sr and Rh, a coarser mesh of k-points may change the gradient by up to a quarter, or by 0.04 × 10²¹ V/m² where it is small.", "Where the asymmetry is near 1, Vzz's sign and axis say little."]}, "run_times": {"this_property": ["r²SCAN single point with electric field gradients, 2 runs (12 atoms): 13 s (420 k-points) and 21 s (900 k-points) on 16 vCPUs (AMD EPYC).", "r²SCAN single point (12 atoms, 420 k-points): 16 s on 16 vCPUs (AMD EPYC).", "Together these used 13 vCPU-minutes."]}}